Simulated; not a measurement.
{"formula": "RhGeTe", "space_group": "Pbca", "property": "point defect", "of": {"defect": "Ge vacancy"}, "method": {"name": "r²SCAN supercell at one k-point, searched from several starting structures in PBEsol, corrected for its size, and set against HSE06's band edges", "program": "VASP 6.6.1, with our DFT code for the band edges and the permittivity, and pydefect 0.10.1 for the correction", "known_error": "This sort of defect wasn't checked systematically, but donors' levels deeper than 0.1 eV were 0.4 eV from measured ones on average, and anion vacancies' 0.6 eV; formation energies were 0.5 eV off for Schottky and Frenkel pairs, nearly all in halides, and a like calculation of neutral oxygen vacancies was 0.8 eV off."}, "notes": ["Charges from +2 to −4 were calculated, in a supercell of 96 atoms whose images lie 12.8 Å apart. There, at one mean-value k-point, away from Γ, VASP relaxed 15 defect structures with PBEsol, and then, with r²SCAN, the best at each charge that the defect held. A relaxation stops, often at its first step in the second functional, once it is predicted to gain under 4 meV more in the first or 8 meV in the second, and that gain is counted. One that runs out of steps may have up to 50 meV left. The size correction (after Kumagai and Oba) uses a static permittivity of 26 to 29 by axis, from our DFT code's perturbation theory with r²SCAN. That functional gives this crystal a direct gap of only 0.49 eV, so the permittivity is a rough one, from a coarse k-mesh that avoids the points of high symmetry."], "caution": "Some of these results are doubtful; see the notes after them.", "values": {"host_band_gap_eV": 0.66, "stable_charges": [0], "transition_levels": [], "formation_energy_with_fermi_level_at_valence_band_top_eV": {"0": 2.4, "-1": 3.12, "-2": 3.97, "-3": 5.04}, "formation_energy_with_fermi_level_in_mid_gap_eV": 2.4, "growth_for_these_energies": {"favours_the_defect": "most", "chemical_potentials_from_elements_at_0_K_eV": {"Ge": -0.59}, "in_equilibrium_with": ["solid RhGe from the Materials Project", "solid RhTe₂ (structure by analogy)"]}, "opposite_growth": {"chemical_potentials_from_elements_at_0_K_eV": {"Ge": 0.0}, "in_equilibrium_with": ["elemental Ge"], "adds_to_formation_energy_eV": 0.59}}, "structure": {"cell": {"a": 6.39, "b": 6.423, "c": 11.611}, "sites": [["Rh", "8c", 0.0035, 0.1126, 0.1105], ["Ge", "8c", 0.1549, 0.7322, 0.5699], ["Te", "8c", 0.1161, 0.5022, 0.8261]], "relaxed_in": "r²SCAN", "starting_structure": "a calculated one from the Materials Project"}, "ground_state": {"method": "r²SCAN", "program": "our DFT code", "energy_above_hull_meV_per_atom": 0, "magnetic_order": "none"}, "notes_on_the_results": {"notes": ["Aligned by the mean electrostatic potential, HSE06's valence-band top lies 0.21 eV below r²SCAN's, and its conduction-band bottom 0.08 eV above r²SCAN's, whose gap is 0.37 eV with the supercell's settings. These values leave out spin–orbit coupling, which hardly changes the ground state's gap. Unless it is said below, a deep level stays put while those edges move, so its depth changes by that edge's shift.", "The defect is neutral at every Fermi level, with no level in the gap. No negative state was found to be stable in the gap (though the crossing (0/−1) lies only 0.05 eV inside the conduction band).", "At a charge of 0, its 3 nearest Rh (at first 2.45 Å away) move about 0.15 Å outwards, and its nearest Te (at first 2.73 Å away) moves about 0.3 Å inwards.", "With the Fermi level at the valence-band top, the formation energy is 6.29 eV at a charge of −4. By these runs that charge is never stable, and in a larger cell the defect may not keep it.", "At a charge of −1, −2 and −3, where it isn't stable, the last carriers may be the band's own, which only so small a cell holds near the defect.", "The remaining notes are on the crystal's structure and ground state.", "The ground state's band edges weren't searched for again with spin–orbit coupling, so its gap with that may be too wide.", "In r²SCAN, a gap as narrow as this crystal's is often half the real one, or less."]}, "run_times": {"this_property": ["Our DFT code, r²SCAN single point (24 atoms, 18 k-points): 15 s on 4 vCPUs (Intel Xeon 6975P-C).", "Our DFT code, HSE06 single point with band energies (24 atoms, 54 k-points, bands at 5 k-points): 7.0 min on 32 vCPUs (AMD EPYC).", "Our DFT code, HSE06 single point (24 atoms, 54 k-points): 3.8 min on 32 vCPUs (AMD EPYC).", "Our DFT code, r²SCAN single point with band energies (24 atoms, 75 k-points, bands at 4 k-points): 35 s on 4 vCPUs (Intel Xeon 6975P-C).", "Our DFT code, r²SCAN DFPT permittivity and Born charges with their ground state (24 atoms, 18 k-points): 9.4 min on 16 vCPUs (AMD EPYC).", "Our DFT code, r²SCAN DFPT Γ-point phonons with their ground state (24 atoms, 18 k-points): 90 min on 16 vCPUs (AMD EPYC).", "pydefect, finite-size charge corrections, 18 runs: 2 to 4 s each on 4 vCPUs, summing to 47 s.", "Its runs, timed or not, include those on the perfect crystal, and any on an element, but not those behind its hull of competing phases."]}}